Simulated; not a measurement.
{"formula": "BiRhSbO6", "space_group": "P-31c", "property": "relaxed structure and formation energy", "method": {"name": "r²SCAN", "program": "dft", "known_error": "On oxides and halides in our tests, it missed measured formation enthalpies by 0.07 eV per atom and volumes by 1% on average. Its competing phases and elements may have used any of our builds. Put on one zero, their energies agreed within 0.13 meV per atom in nine of ten, but about one magnetic run in fifty ended in another state."}, "notes": ["A learned potential took the relaxation's first steps, and DFT finished it. No distortion of lower symmetry was looked for, except any that an order of spins or orbitals brings, so the crystal may be unstable against one.", "The values with spin–orbit coupling rest on a further run, with no atom moved and the spins started along c. All the others leave it out. In our tests on four compounds of Pb, formation energies lay 0.12 eV per atom below measured enthalpies on average without the coupling, and 0.03 below with it.", "The hull is built from a list of measured and predicted phases of these elements, in the same method. Most of those were relaxed by a learned potential and then loosely by DFT, which in a few left the potential's cell as it was.", "In our tests the cohesive energies of 22 transition metals missed by 0.4 eV per atom on average, and a compound carries its elements' errors in proportion.", "Without spin–orbit coupling, which lowers free atoms of Tl, Pb, Bi and Po, the cohesive energy is too high.", "The states at the Fermi level are averaged over about 0.1 eV.", "Our list of phases has no other structure of this formula, so none was compared.", "Without a U, r²SCAN can turn an insulating oxide or halide with moments into a metal.", "The magnetic orders were compared without spin–orbit coupling, which is strong on Rh, and can change which is lowest.", "r²SCAN can give a metal moments that are too large, or that the real one lacks, and can choose the wrong order."], "values": {"formation_energy_eV_per_atom": -1.259, "energy_above_hull_meV_per_atom": 70, "cohesive_energy_eV_per_atom": 4.29, "band_gap_eV": 0.0, "states_at_fermi_level_per_eV_per_atom": 0.5, "unenhanced_sommerfeld_coefficient_mJ_per_K2_per_mol_of_atoms": 1.18, "density_g_per_cm3": 7.49, "volume_Å3_per_atom": 13.06, "magnetic_order": "ferromagnetic", "kind_of_order_is_decided_in_this_method": true, "net_moment_μB_per_formula_unit": 0.95, "formation_energy_with_spin_orbit_eV_per_atom": -1.198, "band_gap_with_spin_orbit_eV": 0.0, "states_at_fermi_level_with_spin_orbit_per_eV_per_atom": 0.53, "dimensions_of_bonding": 3, "is_polar": false, "nearest_neighbours_Å": {"Rh–O": 1.99, "Sb–O": 2.0, "Bi–O": 2.36}, "neighbours": {"Bi": "6 O at 2.36 Å [BiO₆ octahedron]", "Rh": "6 O at 1.99 Å [RhO₆ octahedron, angles 81 to 93°]", "Sb": "6 O at 2.00 Å [SbO₆ octahedron, angles 81 to 93°]", "O": "1 Rh at 1.99 Å, 1 Sb at 2.00 Å (Rh–O–Sb 99°) and 1 Bi at 2.36 Å"}, "shortest_distances_of_other_pairs_Å": {"Rh–Sb": 3.03, "Bi–Rh": 3.9, "Bi–Sb": 3.9}, "lowest_mixture_of_other_formulas": [{"formula": "BiSbO4", "space_group": "C2/c", "share_of_atoms": 0.667, "formation_energy_eV_per_atom": -1.516, "structure_is_from": "the Materials Project"}, {"formula": "RhO2", "space_group": "P4_2/mnm", "share_of_atoms": 0.333, "formation_energy_eV_per_atom": -0.956, "structure_is_from": "the Materials Project"}], "energy_above_that_mixture_meV_per_atom": 70}, "structure": {"cell": {"a": 5.246, "c": 9.858}, "sites": [["Bi", "2b", 0, 0, 0], ["Rh", "2c", "1/3", "2/3", 0.25], ["Sb", "2d", "2/3", "1/3", 0.25], ["O", "12i", 0.0007, 0.366, 0.1395]], "relaxed_in": "r²SCAN", "before_relaxation": {"source": "a calculated one from the Alexandria database", "space_group": "P-31c", "cell": {"a": 5.319, "c": 9.92}, "sites": [["Bi", "2b", 0, 0, 0], ["Rh", "2c", "1/3", "2/3", 0.25], ["Sb", "2d", "2/3", "1/3", 0.25], ["O", "12i", 0.0012, 0.3662, 0.1385]]}}, "notes_on_the_results": {"notes": ["Through its 6 O, Bi shares corners with 6 Rh and 6 Sb. Through its 6 O, Rh shares edges with 3 Sb, and corners with 6 Bi. Through its 6 O, Sb shares edges with 3 Rh, and corners with 6 Bi.", "The formation energy is relative to rhombohedral Bi, fcc Rh, rhombohedral Sb and O₂ molecules."]}, "run_times": {"relaxation_and_ground_state": ["The learned potential PET-MAD, first guess at the structure, which DFT may not use (18 atoms): 13 s on 4 vCPUs (Intel Xeon).", "r²SCAN single point, 3 runs (18 atoms): from 16 s (150 k-points, light settings) to 20 s (48 k-points, spin-polarised) on 4 vCPUs (AMD EPYC), summing to 53 s.", "r²SCAN single point, 13 runs (spin-polarised): from 7 s (18 atoms, 75 k-points, light settings) to 70 s (36 atoms, 300 k-points) on 16 vCPUs (AMD EPYC), summing to 4.9 min.", "r²SCAN relaxation, 4 runs (spin-polarised): from 17 s (18 atoms, 196 k-points, 6 steps) to 50 s (36 atoms, 90 k-points, 6 steps) on 16 vCPUs (AMD EPYC), summing to 2.3 min.", "r²SCAN single point with band energies, 3 runs (18 atoms, 600 k-points, spin-polarised): from 22 s (bands at 45 k-points) to 28 s (bands at 144 k-points) on 16 vCPUs (AMD EPYC), summing to 73 s.", "r²SCAN single point with density of states (18 atoms, 75 k-points, 600-point k-mesh for the density of states, spin-polarised): 13 s on 16 vCPUs (AMD EPYC).", "r²SCAN+SOC single point with density of states (18 atoms, 75 k-points, 600-point k-mesh for the density of states): 2.1 min on 16 vCPUs (AMD EPYC).", "Together these used 2.9 vCPU-hours."]}}